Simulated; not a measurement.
{"formula": "CaSc3Se4", "space_group": "P4/mmm", "property": "electric field gradients and quadrupole couplings", "method": {"name": "r²SCAN", "program": "dft", "known_error": "In our tests on 74 crystals, 83 quadrupole couplings of various elements lay typically 10% from the measured ones, and within 25% four times in five, though small ones can be far off."}, "caution": "Some of these results are doubtful; see the notes after them.", "values": {"sites": null}, "structure": {"cell": {"a": 3.94, "c": 11.151}, "sites": [["Ca", "1a", 0, 0, 0], ["Sc", "1b", 0, 0, 0.5], ["Sc", "2h", 0.5, 0.5, 0.261], ["Se", "1c", 0.5, 0.5, 0], ["Se", "1d", 0.5, 0.5, 0.5], ["Se", "2g", 0, 0, 0.2565]], "relaxed_in": "r²SCAN", "starting_structure": "a calculated one from the Open Quantum Materials Database"}, "ground_state": {"method": "r²SCAN", "program": "dft", "energy_above_hull_meV_per_atom": 69, "magnetic_order": "none"}, "notes_on_the_results": {"notes": ["The gradients are for atoms at rest. Vzz is the tensor's principal value of largest size, in 10²¹ V/m², and η its asymmetry. C_Q is the size of eQVzz/h, for ⁴⁵Sc, which has spin 7/2 and Q = −220 mb (Stone, IAEA, INDC(NDS)-0833, 2021). A site's number counts its element's sites in the structure's order. None is given as a value, since a gradient at Sc didn't settle.", "At Sc1, Vzz = −2.09 along c (towards a neighbouring Se) and η = 0, so ⁴⁵Sc has C_Q = 11.1 MHz and its highest NQR line at 2.38 MHz.", "The gradient at Sc2 didn't settle, since its Vzz of about −0.20 changes by 0.12 on a coarser mesh of k-points.", "Vzz at other sites: Ca +2.00, Se1 +11.7, Se2 −3.36, Se3 −4.09.", "At another element's site that isn't called unsure, a coarser mesh of k-points may change the gradient by up to a quarter, or by 0.04 × 10²¹ V/m² where it is small."]}, "run_times": {"this_property": ["r²SCAN single point with electric field gradients (8 atoms, 2,250 k-points): 22 s on 16 vCPUs (Intel Xeon).", "r²SCAN single point with electric field gradients (8 atoms, 1,024 k-points): 46 s on 4 vCPUs (Intel Xeon).", "Together these used 8.9 vCPU-minutes."]}}